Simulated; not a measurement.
{"formula": "LaCu3Al2", "space_group": "Cmcm", "property": "relaxed structure and formation energy", "method": {"name": "r²SCAN", "program": "dft", "known_error": "On alloys and other crystals with few anions or none in our tests, it missed measured formation enthalpies by 0.05 eV per atom and volumes by 1.5% on average. Its competing phases and elements may have used any of our builds. Put on one zero, their energies agreed within 0.13 meV per atom in nine of ten, but about one magnetic run in fifty ended in another state."}, "notes": ["A learned potential took the relaxation's first steps, and DFT finished it. No distortion of lower symmetry was looked for, except any that an order of spins or orbitals brings, so the crystal may be unstable against one.", "The hull is built from a list of measured and predicted phases of these elements, in the same method. Most of those were relaxed by a learned potential and then loosely by DFT, which in a few left the potential's cell as it was.", "In our tests the cohesive energies of 22 transition metals missed by 0.4 eV per atom on average, and a compound carries its elements' errors in proportion.", "The states at the Fermi level are averaged over about 0.1 eV.", "A label such as Cu1 counts that element's sites, in the structure's order.", "The formation energy is relative to double hcp La, fcc Cu and fcc Al."], "values": {"formation_energy_eV_per_atom": -0.382, "energy_above_hull_meV_per_atom": 19, "cohesive_energy_eV_per_atom": 4.18, "band_gap_eV": 0.0, "states_at_fermi_level_per_eV_per_atom": 0.43, "unenhanced_sommerfeld_coefficient_mJ_per_K2_per_mol_of_atoms": 1.02, "density_g_per_cm3": 6.1, "volume_Å3_per_atom": 17.39, "magnetic_order": "none", "dimensions_of_bonding": 3, "is_polar": false, "nearest_neighbours_Å": {"Cu–Al": 2.46, "Cu–Cu": 2.47, "La–Cu": 3.1}, "neighbours": {"La": "11 Cu (9 at 3.10 to 3.24 and 2 at 3.81 Å), 8 Al (4 at 3.50 and 4 at 3.52 Å) and 2 La at 4.01 Å", "Cu1": "4 Cu (2 at 2.47 and 2 at 2.86 Å), 4 Al at 2.50 Å and 3 La (1 at 3.10 and 2 at 3.24 Å)", "Cu2": "4 Al (2 at 2.46 and 2 at 2.59 Å), 3 Cu (1 at 2.47 and 2 at 2.93 Å) and 4 La (1 at 3.18, 2 at 3.21 and 1 at 3.81 Å) [1 more Cu at 3.70 Å]", "Al": "6 Cu (2 at 2.46, 2 at 2.50 and 2 at 2.59 Å), 2 Al at 2.61 Å and 4 La (2 at 3.50 and 2 at 3.52 Å) [distorted icosahedron]"}, "lowest_mixture_of_other_formulas": [{"formula": "La2Cu5Al5", "space_group": "Pmmm", "share_of_atoms": 0.5, "formation_energy_eV_per_atom": -0.451, "structure_is_from": "Alexandria"}, {"formula": "La2Cu7Al3", "space_group": "P2/m", "share_of_atoms": 0.5, "formation_energy_eV_per_atom": -0.338, "structure_is_from": "the Materials Project"}], "energy_above_that_mixture_meV_per_atom": 13}, "structure": {"cell": {"a": 9.904, "b": 8.076, "c": 5.217}, "sites": [["La", "4c", 0, 0.1887, 0.25], ["Cu", "4c", 0, 0.5728, 0.25], ["Cu", "8g", 0.1866, 0.776, 0.25], ["Al", "8e", 0.2926, 0, 0]], "relaxed_in": "r²SCAN", "before_relaxation": {"source": "a calculated one from the Alexandria database", "space_group": "Cmcm", "cell": {"a": 9.932, "b": 8.09, "c": 5.282}, "sites": [["La", "4c", 0, 0.1869, 0.25], ["Cu", "4c", 0, 0.5696, 0.25], ["Cu", "8g", 0.1843, 0.778, 0.25], ["Al", "8e", 0.2919, 0, 0]]}}, "notes_on_the_results": {"notes": ["The crystal lies 19 meV per atom above another structure of this formula, one from the Materials Project in space group Cmmm. That structure has a formation energy of −0.401 eV per atom and 16.8 Å³ per atom, and is listed with 6 atoms in its primitive cell. On its own mesh of k-points, that structure's gap is zero in r²SCAN.", "No lower state came from starting with parallel or opposed spins."]}, "run_times": {"relaxation_and_ground_state": ["The learned potential PET-MAD, first guess at the structure, which DFT may not use (12 atoms): 10 s on 4 vCPUs (AMD EPYC).", "r²SCAN single point, 8 runs (12 atoms): from 7 s (48 k-points, spin-polarised) to 55 s (180 k-points, spin-polarised, light settings) on 4 vCPUs, summing to 3.7 min.", "r²SCAN single point, 5 runs: from 8 s (12 atoms, 448 k-points) to 16 s (24 atoms, 96 k-points, spin-polarised, light settings) on 16 vCPUs (AMD EPYC), summing to 59 s.", "r²SCAN relaxation (12 atoms, 192 k-points, 5 steps): 11 s on 16 vCPUs (Intel Xeon).", "r²SCAN single point with band energies (12 atoms, 200 k-points, bands at 185 k-points): 8 s on 16 vCPUs (AMD EPYC).", "Together these used 36 vCPU-minutes."]}}